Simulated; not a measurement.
{"formula": "Rb2Hg3Se4", "space_group": "Ibam", "property": "phonon spectrum", "method": {"name": "harmonic phonons by finite displacements in r²SCAN+rVV10", "program": "The DFT code for the forces and phonopy 4.13 for the interpolation, with our own scripts for the force constants and sums", "known_error": "In our tests of r²SCAN on insulators without moments, the highest optical frequency at Γ, without any longitudinal shift, was typically 1.3% from the measured one (91 crystals) and the entropy at 298 K 1.2% (62), with nine in ten within about 6 and 4%, but one soft polar mode was 30% too low."}, "notes": ["The force constants are from frozen waves at 5 distinct wavevectors, on a superlattice that is at least 12 Å across.", "The LO–TO splitting is from Born charges and ε∞ found by perturbation theory with r²SCAN.", "The optical frequencies at Γ are without the shift of the longitudinal modes.", "The sums over the modes are given whether or not the crystal survives to each temperature, and leave out anharmonicity and thermal expansion.", "An instability between the calculated wavevectors could be missed, as could a weak one to a uniform strain.", "The Debye temperature is that of a Debye spectrum with the same mean frequency, and can lie far from the usual one, which rests on the sound waves.", "The dispersion's lines are in the reciprocal axes of the conventional cell, and run from Γ up to the wave that doubles the primitive cell. A point with * is interpolated, which is least sure for the lowest branches, and can make a real mode imaginary. At ζ = 0 the longitudinal modes have their shift for that direction.", "Wavevectors q are in the reciprocal axes of the conventional cell.", "The values leave out spin–orbit coupling.", "The remaining notes are on the crystal's structure and ground state.", "The gap in r²SCAN+rVV10 is typically 20 to 30% too narrow, by our tests."], "caution": "Some of these results are doubtful; see the notes after them.", "values": {"has_imaginary_modes": null, "highest_frequency_cm-1": 246, "optical_frequencies_at_gamma_cm-1": [21, 28, 31, 34, 34, 34, 36, 36, 37, 38, 38, 39, 42, 45, 46, 49, 50, 51, 54, 61, 62, 64, 64, 66, 68, 68, 74, 75, 81, 82, 86, 88, 90, 92, 102, 125, 137, 138, 139, 142, 143, 147, 150, 187, 187, 189, 195, 234, 235, 237, 242], "highest_longitudinal_frequency_at_gamma_cm-1": 246, "frequencies_at_zone_boundary_cm-1": {"q = (0, 0, 1)": [8, 12, 19, 27, 28, 31, 35, 35, 35, 36, 36, 38, 38, 40, 42, 44, 45, 46, 49, 51, 52, 54, 55, 55, 59, 60, 61, 67, 76, 76, 79, 82, 85, 90, 92, 93, 96, 98, 131, 132, 133, 138, 146, 148, 151, 152, 184, 189, 192, 194, 232, 237, 238, 244], "q = (0, 1/2, 1/2)": [21, 21, 22, 22, 30, 30, 33, 33, 35, 35, 36, 36, 40, 40, 43, 43, 46, 46, 48, 48, 55, 55, 57, 57, 64, 64, 70, 70, 71, 71, 78, 78, 82, 82, 97, 97, 98, 98, 130, 130, 141, 141, 147, 147, 148, 148, 187, 187, 192, 192, 235, 235, 241, 241], "q = (1/2, 1/2, 0)": [21, 25, 26, 27, 29, 30, 31, 32, 33, 34, 38, 38, 40, 40, 41, 46, 46, 47, 48, 48, 50, 51, 53, 58, 60, 61, 61, 62, 68, 76, 78, 80, 80, 87, 88, 93, 96, 98, 130, 137, 138, 139, 142, 146, 147, 152, 190, 190, 192, 193, 233, 237, 238, 244], "q = (1/2, 0, 1/2)": [23, 23, 26, 26, 30, 30, 31, 31, 32, 32, 37, 37, 41, 41, 44, 44, 46, 46, 49, 49, 51, 51, 53, 53, 58, 58, 66, 66, 72, 72, 79, 79, 84, 84, 90, 90, 97, 97, 133, 133, 139, 139, 145, 145, 149, 149, 191, 191, 192, 192, 235, 235, 241, 241]}, "dispersion_cm-1": {"(ζ, 0, 0)": {"ζ = 0": [0, 0, 0, 21, 28, 31, 34, 34, 34, 36, 36, 38, 38, 39, 39, 42, 46, 48, 49, 50, 51, 54, 61, 62, 64, 66, 68, 68, 74, 75, 81, 81, 82, 86, 88, 91, 92, 102, 125, 138, 139, 142, 143, 147, 150, 151, 187, 187, 189, 195, 234, 237, 242, 246], "ζ = 1/2*": [19, 25, 26, 26, 26, 29, 31, 32, 33, 33, 38, 40, 40, 41, 42, 43, 46, 47, 47, 49, 51, 51, 52, 56, 58, 60, 65, 66, 67, 76, 77, 78, 84, 84, 87, 90, 96, 100, 130, 135, 139, 140, 141, 148, 148, 150, 190, 190, 192, 193, 233, 237, 238, 244], "ζ = 1": [8, 12, 19, 27, 28, 31, 35, 35, 35, 36, 36, 38, 38, 40, 42, 44, 45, 46, 49, 51, 52, 54, 55, 55, 59, 60, 61, 67, 76, 76, 79, 82, 85, 90, 92, 93, 96, 98, 131, 132, 133, 138, 146, 148, 151, 152, 184, 189, 192, 194, 232, 237, 238, 244]}, "(0, ζ, 0)": {"ζ = 0": [0, 0, 0, 28, 31, 34, 34, 34, 36, 36, 37, 38, 38, 39, 42, 45, 45, 46, 49, 50, 51, 54, 61, 62, 64, 64, 66, 68, 68, 74, 75, 81, 82, 86, 88, 91, 102, 110, 125, 137, 138, 142, 143, 147, 150, 156, 187, 188, 189, 195, 234, 235, 237, 242], "ζ = 1/2*": [17, 21, 22, 23, 28, 29, 31, 33, 35, 35, 37, 38, 40, 41, 42, 45, 46, 46, 48, 56, 57, 57, 58, 58, 59, 61, 65, 68, 71, 75, 77, 79, 79, 88, 88, 97, 98, 105, 128, 134, 136, 141, 146, 148, 148, 154, 185, 188, 191, 194, 233, 236, 238, 243], "ζ = 1": [8, 12, 19, 27, 28, 31, 35, 35, 35, 36, 36, 38, 38, 40, 42, 44, 45, 46, 49, 51, 52, 54, 55, 55, 59, 60, 61, 67, 76, 76, 79, 82, 85, 90, 92, 93, 96, 98, 131, 132, 133, 138, 146, 148, 151, 152, 184, 189, 192, 194, 232, 237, 238, 244]}, "(0, 0, ζ)": {"ζ = 0": [0, 0, 0, 21, 28, 31, 34, 34, 34, 36, 36, 37, 38, 39, 41, 42, 45, 46, 49, 50, 51, 54, 61, 62, 64, 66, 68, 68, 68, 75, 81, 82, 86, 88, 89, 91, 92, 102, 125, 137, 138, 139, 143, 147, 148, 150, 187, 187, 189, 195, 234, 235, 242, 243], "ζ = 1/2*": [6, 11, 23, 26, 28, 30, 31, 32, 34, 35, 36, 37, 38, 39, 40, 41, 43, 48, 50, 52, 52, 55, 56, 56, 60, 62, 65, 70, 72, 79, 83, 83, 86, 87, 87, 92, 94, 101, 128, 133, 137, 140, 144, 147, 149, 150, 185, 188, 191, 194, 233, 236, 240, 244], "ζ = 1": [8, 12, 19, 27, 28, 31, 35, 35, 35, 36, 36, 38, 38, 40, 42, 44, 45, 46, 49, 51, 52, 54, 55, 55, 59, 60, 61, 67, 76, 76, 79, 82, 85, 90, 92, 93, 96, 98, 131, 132, 133, 138, 146, 148, 151, 152, 184, 189, 192, 194, 232, 237, 238, 244]}}, "density_of_states": {"bin_width_cm-1": 20, "percent_of_modes": [2, 22, 22, 13, 11, 1, 6, 9, 0, 7, 0, 5, 2]}, "mean_frequency_cm-1": 90, "mean_frequency_by_element_cm-1": {"Rb": 63, "Hg": 64, "Se": 123}, "debye_temperature_of_the_mean_frequency_K": 173, "widest_gap_cm-1": 37, "branch_groups": [{"branches": 38, "range_cm-1": [0, 110], "kinetic_energy_percent": {"Hg": 40, "Rb": 31, "Se": 29}}, {"branches": 8, "range_cm-1": [125, 156], "kinetic_energy_percent": {"Se": 85, "Hg": 14}}, {"branches": 4, "range_cm-1": [184, 195], "kinetic_energy_percent": {"Se": 99}}, {"branches": 4, "range_cm-1": [232, 246], "kinetic_energy_percent": {"Se": 59, "Hg": 41}}], "zero_point_energy_meV_per_atom": 16.8, "vibrational_free_energy_meV_per_atom": {"50 K": 14, "100 K": 3, "200 K": -34, "298 K": -82, "600 K": -275, "1000 K": -591}, "vibrational_entropy_J_per_K_mol_atoms": {"50 K": 14.0, "100 K": 26.9, "200 K": 42.5, "298 K": 52.1, "600 K": 69.4, "1000 K": 82.1}, "isochoric_heat_capacity_J_per_K_mol_atoms": {"50 K": 15.7, "100 K": 21.0, "200 K": 23.7, "298 K": 24.4, "600 K": 24.8, "1000 K": 24.9}, "isochoric_specific_heat_at_298_K_J_per_g_K": 0.202, "mean_on_site_force_constant_N_per_m": {"Rb": 23, "Hg": 94, "Se": 90}, "rms_displacement_along_one_axis_at_298_K_Å": null, "rms_displacement_along_one_axis_at_0_K_Å": null, "rms_displacement_by_axis_at_298_K_Å": null}, "structure": {"cell": {"a": 6.424, "b": 11.704, "c": 14.492}, "sites": [["Rb", "8j", 0.2294, 0.3804, 0], ["Hg", "4a", 0, 0, 0.25], ["Hg", "8g", 0, 0.3391, 0.25], ["Se", "16k", 0.2236, 0.1315, 0.133]], "relaxed_in": "r²SCAN+rVV10", "starting_structure": "a calculated one from the Materials Project"}, "ground_state": {"method": "r²SCAN+rVV10", "program": "dft", "energy_above_hull_meV_per_atom": 0, "magnetic_order": "none"}, "notes_on_the_results": {"notes": ["The zone's boundary is listed only where a wave doubles the cell. The softest mode there has 65% of its kinetic energy on Hg and 34% on Se, and moves the atoms mostly along a.", "A mode at Γ or on the zone's boundary is too soft, beside the calculation's noise, to be sure of its frequency or that it's real, so the displacements are unsettled and may be far off, and the sums at 50 to 200 K are less sure than the rest."]}, "run_times": {"this_property": ["r²SCAN+rVV10 single point, 68 runs: from 15 s (18 atoms, 64 k-points) to 2.0 min (36 atoms, 32 k-points) on 16 vCPUs, summing to 45 min.", "r²SCAN DFPT permittivity and Born charges with their ground state (18 atoms, 45 k-points, further k-points of its own for the field's response): 2.2 min on 16 vCPUs (AMD EPYC).", "phonopy, phonon spectrum and thermal properties from given force constants (18 atoms): 5 s on 4 vCPUs (Intel Xeon).", "phonopy, phonon density of states from given force constants (18 atoms): 2 s on 4 vCPUs (Intel Xeon).", "phonopy, phonon dispersion from given force constants (18 atoms): 1 s on 4 vCPUs (Intel Xeon).", "Together these used 13 vCPU-hours."]}}